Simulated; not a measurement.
{"formula": "PdSiSeS2", "space_group": "C2/m", "property": "lattice thermal conductivity", "of": {"temperature_K": 300}, "method": {"name": "the phonons' Boltzmann equation with three-phonon, four-phonon and isotope scattering, and wave-like tunnelling between branches, on forces from r²SCAN+rVV10", "program": "The DFT code, phono3py 4.13 and FourPhonon 1.3, with our own scripts for the force constants", "known_error": "In our test of r²SCAN+rVV10 near 300 K on 14 crystals of layers or chains, and none of molecules, it was typically a factor of 1.4 from the measured value, and mostly too high."}, "notes": ["Se and S are ordered here on sites with like surroundings, over which a real sample may mix them at random. The conductivity is the ordered model's. Scattering by disorder is left out, so the disordered alloy's may be several times lower, above all where it mixes unlike masses.", "The conductivity is a mean over directions, for the perfect lattice as it is at 0 K, whether or not that survives to this temperature.", "The force constants were fitted to the forces in 142 randomly displaced supercells, with Born charges found by perturbation theory with r²SCAN.", "Across weak bonds the value is the least sure: in three layered crystals, other random supercells moved it by 11 to 24%, and the ratio of the best direction to the worst by up to 37%.", "The strongest bonds set the cubic forces' share, which says little of a loosely held atom.", "The carriers' medians are weighted by the heat that each mode carries, and that of the free path needn't be the product of the other two. These medians follow whichever modes still carry the heat, so more scattering can raise them.", "The carriers' speed along a direction is only its part that way, and the figures that name no direction are of the mean.", "Branches are counted from the lowest at each wavevector.", "The phonons' mesh has 1,190 wavevectors, and a listed mode's share of the heat is that of all its equivalent wavevectors together. The modes nearest Γ also stand for the longer waves that the mesh misses, so their shares, and those of the lowest frequencies, depend on the mesh.", "Tunnelling between branches is in the conductivity, and is left out of the shares of the heat and of the medians.", "The grains' walls are taken to scatter every phonon. The values by axis within one grain include tunnelling.", "An element's sites are numbered in the order in which the structure lists them.", "Wavevectors q are in the reciprocal axes of the conventional cell.", "The remaining notes are on the crystal's structure and ground state.", "The gap in r²SCAN+rVV10 is typically 20 to 30% too narrow, by our tests."], "structure": {"cell": {"a": 14.176, "b": 3.437, "c": 9.338, "beta": 107.19}, "sites": [["Pd", "4i", 0.1136, 0, 0.484], ["Si", "4i", 0.4137, 0, 0.1939], ["Se", "4i", 0.4177, 0, 0.7092], ["S", "4i", 0.1267, 0, 0.953], ["S", "4i", 0.3258, 0, 0.3427]], "relaxed_in": "r²SCAN+rVV10", "starting_structure": "a calculated one from the Open Quantum Materials Database"}, "values": {"conductivity_W_per_m_K": 14, "conductivity_by_axis_W_per_m_K": {"a": 1.6, "b": 38, "c": 1.5}, "principal_conductivities_W_per_m_K": [1.5, 1.6, 38], "isotopically_pure_conductivity_W_per_m_K": 14, "conductivity_in_100_nm_grains_W_per_m_K": 8.0, "conductivity_by_axis_within_one_100_nm_grain_W_per_m_K": {"a": 0.96, "b": 22, "c": 0.91}, "frequency_below_which_heat_is_carried_in_100_nm_grains_cm-1": {"50%": 73, "90%": 182}, "percent_of_heat_by_the_lowest_three_branches_in_100_nm_grains": 42, "lattice_thermal_diffusivity_mm2_per_s": 8.2, "isochoric_heat_capacity_MJ_per_m3_K": 1.66, "heat_carriers": {"median_free_path_nm": 55, "median_speed_km_per_s": 2.6, "median_lifetime_ps": 18, "percent_of_heat_capacity_that_carries_half_the_heat": 4.1}, "heat_carriers_along_the_best_direction": {"median_speed_km_per_s": 2.7, "median_lifetime_ps": 18, "percent_of_heat_capacity_that_carries_half_the_heat": 3.7}, "heat_carriers_along_the_worst_direction": {"median_speed_km_per_s": 1.1, "median_lifetime_ps": 33, "percent_of_heat_capacity_that_carries_half_the_heat": 0.39}, "frequency_below_which_heat_is_carried_cm-1": {"50%": 64, "90%": 164}, "percent_of_heat_by_frequency_cm-1": {"0 to 20": 7, "20 to 40": 25, "40 to 60": 16, "60 to 80": 15, "80 to 100": 10, "100 to 120": 5, "120 to 140": 6, "140 to 160": 5, "160 to 180": 1, "180 to 200": 4, "over 200": 5}, "percent_of_heat_by_branch": {"1": 13, "2": 23, "3": 16, "4": 8, "5": 8, "6": 5, "7 to 30": 27}, "modes_that_carry_the_most_heat": [{"branch": 3, "at": "q = (1/5, 1/17, 0)", "equivalent_wavevectors": 4, "frequency_cm-1": 32, "speed_km_per_s": 4.8, "lifetime_ps": 64, "percent_of_heat": 1.5}, {"branch": 3, "at": "q = (0, 1/17, 0)", "equivalent_wavevectors": 2, "frequency_cm-1": 31, "speed_km_per_s": 5.0, "lifetime_ps": 86, "percent_of_heat": 1.4}, {"branch": 3, "at": "q = (1/5, 1/17, −1/7)", "equivalent_wavevectors": 4, "frequency_cm-1": 33, "speed_km_per_s": 4.6, "lifetime_ps": 61, "percent_of_heat": 1.3}, {"branch": 3, "at": "q = (0, 1/17, 1/7)", "equivalent_wavevectors": 4, "frequency_cm-1": 34, "speed_km_per_s": 4.5, "lifetime_ps": 49, "percent_of_heat": 1.0}, {"branch": 3, "at": "q = (2/5, 1/17, −1/7)", "equivalent_wavevectors": 4, "frequency_cm-1": 34, "speed_km_per_s": 4.1, "lifetime_ps": 48, "percent_of_heat": 0.7}, {"branch": 2, "at": "q = (0, 1/17, 0)", "equivalent_wavevectors": 2, "frequency_cm-1": 14, "speed_km_per_s": 2.9, "lifetime_ps": 110, "percent_of_heat": 0.6}, {"branch": 3, "at": "q = (1/5, 1/17, 1/7)", "equivalent_wavevectors": 4, "frequency_cm-1": 35, "speed_km_per_s": 4.1, "lifetime_ps": 37, "percent_of_heat": 0.5}, {"branch": 2, "at": "q = (1/5, 2/17, 0)", "equivalent_wavevectors": 4, "frequency_cm-1": 33, "speed_km_per_s": 3.4, "lifetime_ps": 55, "percent_of_heat": 0.5}], "heat_capacity_weighted_anharmonic_linewidth_percent_of_frequency": 0.64, "cubic_forces_at_classical_thermal_displacements_percent_of_harmonic": 17, "four_phonon_percent_of_heat_carrying_phonons_scattering": 9, "tunnelling_percent_of_conductivity": 1}, "ground_state": {"method": "r²SCAN+rVV10", "program": "dft", "energy_above_hull_meV_per_atom": 36, "magnetic_order": "none"}, "notes_on_the_results": {"notes": ["The direction of the lowest principal value lies 33° from the normal to a and b.", "The conductivity would be 15% higher without four-phonon scattering, and 25% lower in the relaxation-time approximation.", "Our own correction for the longest sound waves, which phono3py's mesh samples poorly, gives 4% of the conductivity.", "By the fitted force constants, the lowest optical mode at Γ is 43 cm⁻¹, with 42% of its kinetic energy on Se, 37% on Pd and 19% on S (16% on S2); and the lowest mode of the waves that double the cell, at q = (0, 0, 1/2), is 13 cm⁻¹, moving the atoms mostly along a, with 40% of its kinetic energy on S (27% on S1 and 13% on S2), 37% on Se and 17% on Si. Under 40 cm⁻¹ the fit can be off by tens of cm⁻¹, and can hide a weak instability. A mode can be low because its atoms are heavy, so these shares needn't show which atom is held most loosely.", "A separate calculation of its harmonic spectrum, by frozen waves, found no imaginary mode at its own wavevectors."]}, "run_times": {"this_property": ["Drawing of randomly displaced supercells: 2 s on 4 vCPUs (AMD EPYC).", "r²SCAN+rVV10 single point, 128 runs: from 7 s (40 atoms, 9 k-points) to 26 s (50 atoms, 24 k-points) on 16 vCPUs (AMD EPYC), summing to 27 min.", "r²SCAN+rVV10 single point, 18 runs (30 atoms, 2×2×2 k-mesh): 14 to 22 s each on 4 vCPUs (AMD EPYC), summing to 5.7 min.", "r²SCAN DFPT permittivity and Born charges with their ground state (10 atoms, 81 k-points, further k-points of its own for the field's response): 30 s on 16 vCPUs (AMD EPYC).", "phono3py and FourPhonon, phonon Boltzmann transport with three-phonon scattering and randomly sampled four-phonon processes, after a fit of force constants to given forces (10 atoms, 1,190 three-phonon q-points): 9.2 min on 16 vCPUs (AMD EPYC).", "Together these used 10 vCPU-hours."]}}